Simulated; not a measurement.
{"formula": "Ru3RhAl4", "space_group": "P4/mmm", "property": "Bader charges", "method": {"name": "r²SCAN, with Bader's analysis of the density", "program": "our DFT code", "known_error": "In our tests on over 100 crystals, our DFT code's and VASP's mean charges of an element differed by 0.01 e in the median, and by about 0.3 e at most, in perchlorates, where our DFT code's match a calculation with all the electrons."}, "notes": ["Sites are numbered by element in the order of the structure's list, and are given only where an element's atoms differ by 0.05 e or more.", "A Bader charge is not an oxidation state: in a salt it's usually smaller, and in an alloy it also counts how the atoms share the space.", "Our own script averages the atoms' charges, and gives any maximum of the density on a bond between two like atoms of a non-metal or metalloid to those atoms.", "Electrons between the atoms, as in an electride, count as an atom's unless the density has a maximum there."], "caution": "The crystal's structure or ground state is in some doubt; see the notes after the results.", "structure": {"cell": {"a": 2.978, "c": 11.944}, "sites": [["Ru", "1a", 0, 0, 0], ["Ru", "2g", 0, 0, 0.2499], ["Rh", "1b", 0, 0, 0.5], ["Al", "2h", 0.5, 0.5, 0.1247], ["Al", "2h", 0.5, 0.5, 0.3719]], "relaxed_in": "r²SCAN", "starting_structure": "a calculated one from the Alexandria database"}, "values": {"mean_charges_e": {"Ru": -2.13, "Rh": -1.92, "Al": 2.07}, "charges_of_unlike_sites_e": {"Ru1": -2.07, "Ru2": -2.15}, "mean_basin_volumes_Å3": {"Ru": 21.7, "Rh": 21.2, "Al": 4.9}}, "ground_state": {"method": "r²SCAN", "program": "our DFT code", "energy_above_hull_meV_per_atom": 9, "magnetic_order": "none"}, "notes_on_the_results": {"notes": ["The remaining notes are on the crystal's structure and ground state.", "Another structure of this formula, one built by analogy with a form of RhIr₃Al₄, in space group I4/mmm, lies 7 meV per atom below the crystal."]}, "run_times": {"this_property": ["Our DFT code, r²SCAN single point with Bader charges (8 atoms, 864 k-points): 21 s on 4 vCPUs (AMD EPYC)."]}}